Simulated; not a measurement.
{"formula": "Sb4Se3S3", "space_group": "Pmc2_1", "property": "point defect", "of": {"defect": "Sn on Sb's site", "site": ["Sb", "2b", 0.5, 0.4212, 0.9395]}, "method": {"name": "DD-RSH-CAM supercell at one k-point, with the atoms held where r²SCAN+rVV10 left them after a search in PBEsol, and corrected for its size", "program": "VASP 6.6.1, with our DFT code for the band gap and the permittivities, and pydefect 0.10.1 for the correction", "known_error": "Seventeen donors' levels were 0.19 eV from measured ones on average, but the six deeper than 0.1 eV were 0.4 off and the worst 1.7."}, "notes": ["Only the nearest neighbours are listed, so longer bonds may be left out.", "The remaining notes are on the crystal's structure and ground state.", "Without spin–orbit coupling, a narrow gap in r²SCAN+rVV10 of a compound of Sb, Te, Hg or Tl can be too wide as well as too narrow."], "caution": "Some of these results are doubtful; see the notes after them.", "structure": {"cell": {"a": 3.913, "b": 11.407, "c": 11.611}, "sites": [["Sb", "2a", 0, 0.0885, 0], ["Sb", "2a", 0, 0.2937, 0.3222], ["Sb", "2b", 0.5, 0.2098, 0.6225], ["Sb", "2b", 0.5, 0.4212, 0.9395], ["Se", "2a", 0, 0.049, 0.6869], ["Se", "2a", 0, 0.3815, 0.5285], ["Se", "2b", 0.5, 0.1233, 0.4152], ["S", "2a", 0, 0.3099, 0.8472], ["S", "2b", 0.5, 0.1968, 0.0932], ["S", "2b", 0.5, 0.4454, 0.2651]], "relaxed_in": "r²SCAN+rVV10", "starting_structure": "a calculated one from the Materials Project"}, "values": {"host_band_gap_eV": 1.44, "stable_charges": [1, -1], "further_charges_may_be_stable": true, "transition_levels": [{"charges": "+1/-1", "above_valence_band_eV": 0.44, "below_conduction_band_eV": 1.0}]}, "ground_state": {"method": "r²SCAN+rVV10", "program": "our DFT code", "energy_above_hull_meV_per_atom": 7, "magnetic_order": "none"}, "notes_on_the_results": {"notes": ["Charges from +1 to −1 were calculated, in a supercell of 60 atoms whose images lie 11.4 Å apart. There, at one mean-value k-point, away from Γ, VASP relaxed eleven defect structures with PBEsol, and then, with r²SCAN+rVV10, the best at each charge that the defect held. A relaxation stops, often at its first step in the second functional, once it is predicted to gain under 4 meV more in the first or 8 meV in the second, and that gain is counted. One that runs out of steps may have up to 50 meV left. The size correction (after Kumagai and Oba) uses a static permittivity of 12 to 130 by axis. Of three sites it is on the one that is lowest at a charge of −1, by 0.04 and 0.09 eV in PBEsol. Its other charges were started only there, and on another site its levels may differ. Of the four sites that Sb has, only three were calculated.", "VASP then ran DD-RSH-CAM on three of the defect's structures and on the perfect cell, with the atoms held. Those are the states that were stable in r²SCAN or might become so, and the hybrid hasn't tested any other charge. The valence-band top is the perfect cell's highest level, moved by r²SCAN's step from its k-point to the true top, and the gap of 1.4 eV is DD-RSH-CAM's by our DFT code. These values leave out spin–orbit coupling, which narrows the ground state's gap by 0.05 eV. DD-RSH-CAM's share of exact exchange falls from 100% at short range to 7% at long range, which is the inverse of the crystal's electronic permittivity, and is half way between at 0.4 Å.", "As the Fermi level rises through the gap, the defect's charge goes from +1 to −1. (+1/−1) lies 0.44 eV above the valence-band top and 1.00 eV below the conduction-band bottom. It takes more than one electron at once, but there the charge 0 lies 0.03 eV higher, so near that a negative U isn't shown.", "Counting from the valence-band top, the study from r²SCAN+rVV10's energies, in HSE06's gap of 1.5 eV, has (+1/−1) at 0.50 eV. That puts (+1/−1) 0.99 eV below HSE06's conduction-band bottom.", "At a charge of −1, it has 4 S at 2.69 to 3.08 Å and 2 Se at 3.18 Å, where Sb had 4 S at 2.53 to 3.12 Å and 2 Se at 3.16 Å. At a charge of +1, it has 4 S at 2.49 to 3.11 Å and 2 Se at 2.84 to 2.90 Å, where Sb had 4 S at 2.53 to 3.12 Å and 2 Se at 3.16 Å."]}, "run_times": {"this_property": ["Our DFT code, r²SCAN DFPT permittivity and Born charges with their ground state (20 atoms, 40 k-points, 160-point k-mesh for the density and further k-points of its own for the field's response): 30 min on 4 vCPUs (Intel Xeon Platinum 8375C).", "Our DFT code, RPA@r²SCAN dielectric matrix at one q-point with its ground state (20 atoms, 2 k-points, 2,162 empty bands, 100 eV screening cutoff): 2.0 min on 16 vCPUs (Intel Xeon).", "Our DFT code, DD-RSH-CAM single point (20 atoms, 32 k-points): 1.8 min on 32 vCPUs (AMD EPYC).", "Our DFT code, DD-RSH-CAM's screened stand-in single point with band energies (20 atoms, 32 k-points, bands at 2 k-points): 3.0 min on 32 vCPUs (Intel Xeon).", "Our DFT code, r²SCAN single point, 2 runs (20 atoms): 11 s (20 k-points) and 1.7 min (90 k-points) on 4 vCPUs.", "Our DFT code, r²SCAN single point with band energies, 3 runs (20 atoms): from 8 s (48 k-points, bands at 4 k-points) to 37 s (20 k-points, bands at 60 k-points) on 16 vCPUs, summing to 73 s.", "Our DFT code, r²SCAN single point with band energies (20 atoms, 20 k-points, bands at 13 k-points): 23 s on 4 vCPUs (AMD EPYC 9R45).", "Our DFT code, HSE06 single point with band energies (20 atoms, 32 k-points, bands at 2 k-points): 2.9 min on 32 vCPUs (AMD EPYC).", "Our DFT code, r²SCAN DFPT Γ-point phonons, permittivity and Born charges with their ground state (20 atoms, 40 k-points, 160-point k-mesh for the density and further k-points of its own for the field's response): 13 s on one H100 GPU.", "Our DFT code, r²SCAN DFPT Γ-point phonons with their ground state (20 atoms, 162 k-points): 4.8 min on 16 vCPUs (AMD EPYC).", "pydefect, finite-size charge corrections, 12 runs: 2 to 3 s each on 4 vCPUs, summing to 29 s.", "Its runs, timed or not, include those on the perfect crystal, and the semilocal search for the defect's structures."]}}